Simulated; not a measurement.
{"formula": "NiV4S8", "space_group": "C2/m", "property": "surface energy and band edges", "of": {"face": "(3 1 -2)", "terminations": ["half a plane of S, with S at 0.24 Å, S at 0.42 Å and 2 V at 0.87 Å beneath it as cut", "half a plane of S, with S at 0.18 Å and V at 0.54 Å beneath it as cut"]}, "method": {"name": "r²SCAN on a slab", "program": "dft", "known_error": "Magnets with a gap are untested, and on ten faces of other crystals ionisation energies were on average 0.8 eV too low in r²SCAN and 0.4 eV off in HSE06, and up to 1.7 and 1.1 too low."}, "notes": ["Those differ slightly, which adds to the error of any difference between the runs, and can by itself fail a check.", "The slab was started in the crystal's magnetic order, and no other was tried at the face.", "The band edges given are the crystal's own.", "The surface stress is rough: in our test on one face of a metal, it went from 0.8 to 1.9 N/m with the mesh and the thickness.", "The moments are sizes, for each element's outermost atoms, however deep those lie. Each is within a sphere whose radius is about 0.4 of its atom's shortest bond, so a change in that bond at the face changes the value by that alone.", "The cut leaves half of one plane on each side, and a face that ends in a whole plane can have very different values.", "The cut breaks 7.8 V–S (2.32 to 2.47 Å), 5.0 Ni–S (2.40 to 2.45 Å), 4.3 V–V (2.98 to 3.06 Å) and 2.8 Ni–V (2.88 to 2.89 Å) bonds per nm², for the two new faces together.", "The slab's two sides differ, so its energy and stress are their means, and any pair of numbers is in the order of the terminations.", "The slab's atoms weren't shaken in DFT, so any distortion that orders the orbitals at the face may have been missed. In our tests with a U on six faces whose ions have a choice of orbitals, shaking lowered two surface energies, by 12 and 23%.", "The slab is bare and stoichiometric. A learned potential (PET-OMat) chose its cut and starting positions, from which r²SCAN relaxed it, with its middle held. A reconstruction may have been missed.", "The remaining notes are on the crystal's structure and ground state.", "r²SCAN's large moments can open a gap in a chalcogenide or pnictide of Fe, Co or Ni that is really a metal, as FeSe is, though a real gap may also be over twice as wide.", "r²SCAN can choose the wrong magnetic order, or give one to a crystal that really has none."], "caution": "Some of these results are doubtful; see the notes after them.", "values": {"mean_surface_energy_J_per_m2": 0.47, "ionisation_energy_eV": [5.71, 5.55], "electron_affinity_eV": [5.49, 5.33], "work_function_eV": [5.61, 5.45], "mean_tensile_surface_stress_averaged_over_directions_N_per_m": 0.7, "outer_atoms_move_out_from_slab_middle_A": [{"S": -0.18}, {"S": 0.02}], "moment_within_spheres_of_topmost_atoms_μB": [{"V": 1.0, "Ni": {"least": 0.34, "greatest": 1.27}}, {"V": {"least": 0.97, "greatest": 1.46}, "Ni": 1.06}], "their_moment_within_spheres_in_the_crystal_μB": [{"V": 1.37, "Ni": 1.25}, {"V": 1.36, "Ni": 1.25}]}, "structure": {"cell": {"a": 11.195, "b": 6.789, "c": 7.993, "beta": 133.49}, "sites": [["Ni", "2a", 0, 0, 0], ["V", "4h", 0, 0.2805, 0.5], ["V", "4i", 0.2762, 0, 0.0391], ["S", "4i", 0.0136, 0, 0.318], ["S", "4i", 0.4415, 0, 0.6581], ["S", "8j", 0.2093, 0.2474, 0.1684]], "relaxed_in": "r²SCAN", "starting_structure": "a calculated one from the Materials Project", "slab": {"atoms": 156, "thickness_A": 18.8, "surface_cell": {"a": 6.72, "b": 21.19, "gamma": 99.2}}}, "ground_state": {"method": "r²SCAN", "program": "dft", "energy_above_hull_meV_per_atom": 22, "magnetic_order": "antiferromagnetic"}, "notes_on_the_results": {"notes": ["Relaxing forms new S–S bonds of 2.07 Å.", "It moves S atoms by up to 2.2 Å, so the values are of a face that has rearranged, and may no longer end as it was cut.", "The slab has no gap. That may be because its faces have states of their own or charge passes between them, but also because its d or f electrons have filled other orbitals than in the crystal, so all its values are doubtful.", "A calculation of the band edges in HSE06 failed.", "Another cut of this face gives 0.41 J/m², as the mean of its two sides.", "The remaining notes are on the crystal's structure and ground state.", "In its magnetic order, a distortion shifts atoms by up to 0.03 Å, which is averaged out in the structure that is given."]}, "run_times": {"this_property": ["The learned potential PET-OMat, first guess at the structure, which DFT may not use (26 atoms): 10 s on 4 vCPUs (AMD EPYC).", "The learned potential PET-OMat, screening and relaxations of candidate slabs, 4 runs: from 61 s (at most 96 atoms, 1 face) to 6.8 min (at most 200 atoms, 6 faces) on 16 vCPUs, summing to 15 min.", "r²SCAN single point, 10 runs (spin-polarised, cell with vacuum): from 4.2 min (156 atoms, 10 k-points) to 44 min (156 atoms, 27 k-points) on 32 vCPUs, summing to 2.6 h.", "r²SCAN single point, 25 runs (spin-polarised): from 31 s (52 atoms, 6 k-points, cell with vacuum) to 6.3 min (78 atoms, 40 k-points, cell with vacuum) on 16 vCPUs, summing to 73 min.", "r²SCAN single point, 3 runs (26 atoms, spin-polarised): from 4.1 min (9 k-points, cell with vacuum) to 45 min (567 k-points) on 16 vCPUs (AMD EPYC), summing to 55 min.", "r²SCAN relaxation in a fixed cell, 10 runs (spin-polarised, cell with vacuum): from 50 s (26 atoms, 16 k-points, 6 steps) to 11 min (104 atoms, 8 k-points, 8 steps) on 16 vCPUs, summing to 44 min.", "r²SCAN relaxation in a fixed cell, 5 runs (spin-polarised, cell with vacuum): from 7.0 min (104 atoms, 24 k-points, 6 steps) to 15 min (156 atoms, 12 k-points, 8 steps) on 32 vCPUs, summing to 50 min.", "HSE06 single point with band energies (26 atoms, 18 k-points, bands at 4 k-points, spin-polarised): 2.6 min on 16 vCPUs (AMD EPYC).", "PBEsol+U single point, 6 runs (26 atoms, 9 k-points, spin-polarised): 27 to 57 s each on 4 vCPUs (AMD EPYC), summing to 4.5 min.", "PBEsol+U search for the lowest filling of the orbitals (26 atoms, 9 k-points, spin-polarised, light settings): 9.1 min on 4 vCPUs (AMD EPYC).", "HSE06 single point with band energies (26 atoms, 18 k-points, bands at 4 k-points, spin-polarised): 18 min on 16 vCPUs (AMD EPYC).", "r²SCAN single point with band energies (26 atoms, 18 k-points, bands at 1 k-point, spin-polarised): 33 s on 4 vCPUs (AMD EPYC).", "r²SCAN single point with band energies (104 atoms, 40 k-points, bands at 14 k-points, spin-polarised, cell with vacuum): 13 min on 32 vCPUs (Intel Xeon).", "r²SCAN single point with band energies (26 atoms, 50 k-points, bands at 1 k-point, spin-polarised): 27 s on 16 vCPUs (AMD EPYC).", "HSE06 single point, with its SCF unconverged, 4 runs (104 atoms, 3 k-points, spin-polarised, cell with vacuum): 14 to 64 min each on 32 vCPUs, summing to 2.2 h.", "HSE06 single point, with its SCF unconverged, 3 runs (52 atoms, 6 k-points, spin-polarised, cell with vacuum): 10 to 12 min each on 16 vCPUs (AMD EPYC), summing to 33 min.", "r²SCAN relaxation in a fixed cell (26 atoms, 36 k-points, spin-polarised, cell with vacuum, 4 steps): 5.8 min on 16 vCPUs (AMD EPYC).", "r²SCAN relaxation in a fixed cell, 2 runs (52 atoms, spin-polarised, cell with vacuum, 8 steps): 53 min (8 k-points) and 89 min (36 k-points) on 32 vCPUs (AMD EPYC).", "r²SCAN relaxation in a fixed cell, with its SCF unconverged, 2 runs (52 atoms, spin-polarised, cell with vacuum): 12 min (8 k-points) and 25 min (36 k-points) on 16 vCPUs (AMD EPYC).", "HSE06 single point (26 atoms, 9 k-points, spin-polarised, cell with vacuum): 36 min on 16 vCPUs (AMD EPYC).", "HSE06 single point, unfinished, 3 runs (52 atoms, 6 k-points, spin-polarised, cell with vacuum): 5.0 h each on 16 vCPUs (AMD EPYC), summing to 15 h.", "Together these used 590 vCPU-hours.", "These runs were for 6 cuts of its faces together."]}}